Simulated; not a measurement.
{"material": "amorphous LuScO₃ on 4H-SiC", "family": "amorphous insulators on GaN and silicon carbide", "design": {"channel": "4H-SiC", "host": "Lu", "guest": "Sc", "share": 0.5, "nitrogen": 0}, "what": "one periodic stack of partly crystallised LuScO₃ and 4H-SiC(0001), with two interfaces", "formula": "Lu19Sc19C120H24O69Si120", "method": "Quenched from the melt with the learned potential PET-MAD, and partly relaxed in r²SCAN with the channel's inner planes held. The barriers use this stack's line-up, HSE06 edges for the channel, and dielectric-dependent PBE0 edges for the vibrating glass. The channel is two mirrored halves, whose backs are capped with hydrogen and face each other across a gap.", "check_against_measurements": {"summary": "Barriers for holes were compared with 18 photoemission values from three groups, mostly of simple oxides on GaN. A change of insulator within one group's values was 0.63 eV off, against 1.03 eV for predicting no change, but among the metal oxides alone it was hardly better than predicting no change. Barriers for electrons failed the same check (1.6 eV off, no better than no change), and oxynitrides, the interface's own dipole and the other properties are unchecked.", "properties": {"barrier for holes": {"bar": "missed, with an error in a change of 0.63 eV, where 0.5 was allowed and predicting no change gives 1.03", "least_change_taken_as_resolved": "0.65 eV"}}, "failed": {"barrier for electrons": "an error in a change of 1.63 eV, against a bar of 0.50 and 1.60 for predicting no change"}}, "known_limit": "Against 12 measured cases on GaN and SiC, ten of this method's conduction edges were within about 0.8 eV, as often high as low. MgO's was about 3 eV too low, and that of an oxide of Al and Ti 1.5 eV too high. So a change in the barrier for electrons between insulators was no better than predicting none.", "caveats": ["By our own rule, a cell is partly crystallised if its cations' strongest Bragg peak is over half a perfect crystal's. Glassy ones have 0.15 to 0.4 of it, and some lie between.", "The hybrid's gaps of these glasses can miss those of real films by about 2 eV either way. Silica's is 9.9 eV against a measured 8.9 (Afanas'ev and Stesmans, 2000), and MgO's barriers on GaN are 2.3 eV for holes and 0.1 for electrons, against a measured 1.2 and 2.8 (Supardan and colleagues, 2019)."], "quench_ps": 13.8, "partly_crystallised": true, "strongest_bragg_peak_of_the_cations": 0.518, "barriers_ev": {"electrons": 0.336, "holes": 2.332}, "r2scan_gap_at_one_k_point_ev": 2.51, "largest_force_left_ev_angstrom": 0.068, "structure_from_learned_potential": {"lattice_angstrom": [[9.228, 5.328, 0.0], [-9.228, 5.328, 0.0], [0.0, 0.0, 44.13]], "sites_fractional": [["Si", 0.9988, 0.5017, 0.6224], ["Si", 0.1667, 0.8373, 0.6206], ["Si", 0.0026, 0.0023, 0.6221], ["Si", 0.1656, 0.3352, 0.6213], ["Si", 0.334, 0.6705, 0.6219], ["Si", 0.3335, 0.1695, 0.6215], ["Si", 0.4985, 0.5033, 0.6205], ["Si", 0.6683, 0.839, 0.6212], ["Si", 0.5019, 0.0044, 0.622], ["Si", 0.6626, 0.337, 0.6212], ["Si", 0.8297, 0.668, 0.6206], ["Si", 0.8336, 0.17, 0.6208], ["C", 0.1668, 0.669, 0.6076], ["C", 0.3349, 0.0036, 0.6072], ["C", 0.1671, 0.1689, 0.6072], ["C", 0.3316, 0.5027, 0.6073], ["C", 0.4998, 0.8368, 0.6073], ["C", 0.4975, 0.336, 0.6066], ["C", 0.6647, 0.6694, 0.6065], ["C", 0.8365, 0.004, 0.6072], ["C", 0.6666, 0.1706, 0.6072], ["C", 0.8318, 0.5013, 0.6072], ["C", 0.9987, 0.8352, 0.6069], ["C", 0.0002, 0.3362, 0.6071], ["Si", 0.1667, 0.6669, 0.5644], ["Si", 0.3338, 0.0007, 0.5642], ["Si", 0.1666, 0.1669, 0.5642], ["Si", 0.3329, 0.5005, 0.5642], ["Si", 0.4997, 0.8339, 0.5643], ["Si", 0.4995, 0.3337, 0.5639], ["Si", 0.6662, 0.6671, 0.5639], ["Si", 0.8342, 0.0006, 0.5642], ["Si", 0.6665, 0.1673, 0.5642], ["Si", 0.8331, 0.5, 0.5643], ["Si", 0.9996, 0.8337, 0.5641], ["Si", 0.0, 0.3339, 0.5642], ["C", 0.1667, 0.5, 0.5498], ["C", 0.3333, 0.8333, 0.5498], ["C", 0.1667, 1.0, 0.5498], ["C", 0.3333, 0.3333, 0.5498], ["C", 0.5, 0.6667, 0.5498], ["C", 0.5, 0.1667, 0.5498], ["C", 0.6667, 0.5, 0.5498], ["C", 0.8333, 0.8333, 0.5498], ["C", 0.6667, 1.0, 0.5498], ["C", 0.8333, 0.3333, 0.5498], ["C", 0.0, 0.6667, 0.5498], ["C", 0.0, 0.1667, 0.5498], ["Si", 0.1667, 0.5, 0.5069], ["Si", 0.3333, 0.8333, 0.5069], ["Si", 0.1667, 1.0, 0.5069], ["Si", 0.3333, 0.3333, 0.5069], ["Si", 0.5, 0.6667, 0.5069], ["Si", 0.5, 0.1667, 0.5069], ["Si", 0.6667, 0.5, 0.5069], ["Si", 0.8333, 0.8333, 0.5069], ["Si", 0.6667, 1.0, 0.5069], ["Si", 0.8333, 0.3333, 0.5069], ["Si", 0.0, 0.6667, 0.5069], ["Si", 0.0, 0.1667, 0.5069], ["C", 0.1667, 0.6667, 0.4926], ["C", 0.3333, 0.0, 0.4926], ["C", 0.1667, 0.1667, 0.4926], ["C", 0.3333, 0.5, 0.4926], ["C", 0.5, 0.8333, 0.4926], ["C", 0.5, 0.3333, 0.4926], ["C", 0.6667, 0.6667, 0.4926], ["C", 0.8333, 0.0, 0.4926], ["C", 0.6667, 0.1667, 0.4926], ["C", 0.8333, 0.5, 0.4926], ["C", 0.0, 0.8333, 0.4926], ["C", 0.0, 0.3333, 0.4926], ["Si", 0.1667, 0.6667, 0.4498], ["Si", 0.3333, 0.0, 0.4498], ["Si", 0.1667, 0.1667, 0.4498], ["Si", 0.3333, 0.5, 0.4498], ["Si", 0.5, 0.8333, 0.4498], ["Si", 0.5, 0.3333, 0.4498], ["Si", 0.6667, 0.6667, 0.4498], ["Si", 0.8333, 0.0, 0.4498], ["Si", 0.6667, 0.1667, 0.4498], ["Si", 0.8333, 0.5, 0.4498], ["Si", 0.0, 0.8333, 0.4498], ["Si", 0.0, 0.3333, 0.4498], ["C", 1.0, 0.5, 0.4357], ["C", 0.1667, 0.8333, 0.4357], ["C", 0.0, 0.0, 0.4357], ["C", 0.1667, 0.3333, 0.4357], ["C", 0.3333, 0.6667, 0.4357], ["C", 0.3333, 0.1667, 0.4357], ["C", 0.5, 0.5, 0.4357], ["C", 0.6667, 0.8333, 0.4357], ["C", 0.5, 1.0, 0.4357], ["C", 0.6667, 0.3333, 0.4357], ["C", 0.8333, 0.6667, 0.4357], ["C", 0.8333, 0.1667, 0.4357], ["Si", 1.0, 0.5, 0.3928], ["Si", 0.1667, 0.8333, 0.3928], ["Si", 0.0, 0.0, 0.3928], ["Si", 0.1667, 0.3333, 0.3928], ["Si", 0.3333, 0.6667, 0.3928], ["Si", 0.3333, 0.1667, 0.3928], ["Si", 0.5, 0.5, 0.3928], ["Si", 0.6667, 0.8333, 0.3928], ["Si", 0.5, 1.0, 0.3928], ["Si", 0.6667, 0.3333, 0.3928], ["Si", 0.8333, 0.6667, 0.3928], ["Si", 0.8333, 0.1667, 0.3928], ["C", 0.1667, 0.6667, 0.3785], ["C", 0.3333, 0.0, 0.3785], ["C", 0.1667, 0.1667, 0.3785], ["C", 0.3333, 0.5, 0.3785], ["C", 0.5, 0.8333, 0.3785], ["C", 0.5, 0.3333, 0.3785], ["C", 0.6667, 0.6667, 0.3785], ["C", 0.8333, 0.0, 0.3785], ["C", 0.6667, 0.1667, 0.3785], ["C", 0.8333, 0.5, 0.3785], ["C", 0.0, 0.8333, 0.3785], ["C", 0.0, 0.3333, 0.3785], ["H", 0.1667, 0.6667, 0.3542], ["H", 0.3333, 0.0, 0.3542], ["H", 0.1667, 0.1667, 0.3542], ["H", 0.3333, 0.5, 0.3542], ["H", 0.5, 0.8333, 0.3542], ["H", 0.5, 0.3333, 0.3542], ["H", 0.6667, 0.6667, 0.3542], ["H", 0.8333, 0.0, 0.3542], ["H", 0.6667, 0.1667, 0.3542], ["H", 0.8333, 0.5, 0.3542], ["H", 0.0, 0.8333, 0.3542], ["H", 0.0, 0.3333, 0.3542], ["Si", 0.999, 0.5024, 0.0008], ["Si", 0.1617, 0.8312, 0.9997], ["Si", 0.9973, 0.9986, 0.9986], ["Si", 0.162, 0.3309, 0.9997], ["Si", 0.3302, 0.6683, 0.0005], ["Si", 0.3297, 0.1622, 0.9989], ["Si", 0.4977, 0.5062, 0.9987], ["Si", 0.666, 0.8346, 0.9995], ["Si", 0.5004, 0.9992, 0.0018], ["Si", 0.6682, 0.3335, 1.0], ["Si", 0.8284, 0.664, 0.9991], ["Si", 0.8345, 0.1679, 0.0024], ["C", 0.1655, 0.6683, 0.0148], ["C", 0.3311, 0.9981, 0.014], ["C", 0.1653, 0.1655, 0.0134], ["C", 0.3294, 0.4997, 0.0135], ["C", 0.4984, 0.8321, 0.0147], ["C", 0.4983, 0.3347, 0.012], ["C", 0.6643, 0.6674, 0.014], ["C", 0.8326, 0.9996, 0.0144], ["C", 0.6662, 0.1672, 0.015], ["C", 0.8312, 0.4993, 0.0146], ["C", 0.9965, 0.8324, 0.0136], ["C", 1.0, 0.3354, 0.0151], ["Si", 0.1666, 0.6672, 0.0573], ["Si", 0.3325, 0.9995, 0.057], ["Si", 0.1664, 0.1663, 0.0566], ["Si", 0.3327, 0.4998, 0.0568], ["Si", 0.4997, 0.8328, 0.0573], ["Si", 0.4997, 0.3339, 0.0562], ["Si", 0.6663, 0.6667, 0.0567], ["Si", 0.8333, 0.9994, 0.0571], ["Si", 0.6666, 0.167, 0.0576], ["Si", 0.8328, 0.4999, 0.0571], ["Si", 0.9992, 0.8332, 0.0566], ["Si", 0.0004, 0.3339, 0.0575], ["C", 0.1667, 0.5, 0.0712], ["C", 0.3333, 0.8333, 0.0712], ["C", 0.1667, 1.0, 0.0712], ["C", 0.3333, 0.3333, 0.0712], ["C", 0.5, 0.6667, 0.0712], ["C", 0.5, 0.1667, 0.0712], ["C", 0.6667, 0.5, 0.0712], ["C", 0.8333, 0.8333, 0.0712], ["C", 0.6667, 1.0, 0.0712], ["C", 0.8333, 0.3333, 0.0712], ["C", 0.0, 0.6667, 0.0712], ["C", 0.0, 0.1667, 0.0712], ["Si", 0.1667, 0.5, 0.1141], ["Si", 0.3333, 0.8333, 0.1141], ["Si", 0.1667, 1.0, 0.1141], ["Si", 0.3333, 0.3333, 0.1141], ["Si", 0.5, 0.6667, 0.1141], ["Si", 0.5, 0.1667, 0.1141], ["Si", 0.6667, 0.5, 0.1141], ["Si", 0.8333, 0.8333, 0.1141], ["Si", 0.6667, 1.0, 0.1141], ["Si", 0.8333, 0.3333, 0.1141], ["Si", 0.0, 0.6667, 0.1141], ["Si", 0.0, 0.1667, 0.1141], ["C", 0.1667, 0.6667, 0.1284], ["C", 0.3333, 0.0, 0.1284], ["C", 0.1667, 0.1667, 0.1284], ["C", 0.3333, 0.5, 0.1284], ["C", 0.5, 0.8333, 0.1284], ["C", 0.5, 0.3333, 0.1284], ["C", 0.6667, 0.6667, 0.1284], ["C", 0.8333, 0.0, 0.1284], ["C", 0.6667, 0.1667, 0.1284], ["C", 0.8333, 0.5, 0.1284], ["C", 0.0, 0.8333, 0.1284], ["C", 0.0, 0.3333, 0.1284], ["Si", 0.1667, 0.6667, 0.1712], ["Si", 0.3333, 0.0, 0.1712], ["Si", 0.1667, 0.1667, 0.1712], ["Si", 0.3333, 0.5, 0.1712], ["Si", 0.5, 0.8333, 0.1712], ["Si", 0.5, 0.3333, 0.1712], ["Si", 0.6667, 0.6667, 0.1712], ["Si", 0.8333, 0.0, 0.1712], ["Si", 0.6667, 0.1667, 0.1712], ["Si", 0.8333, 0.5, 0.1712], ["Si", 0.0, 0.8333, 0.1712], ["Si", 0.0, 0.3333, 0.1712], ["C", 1.0, 0.5, 0.1853], ["C", 0.1667, 0.8333, 0.1853], ["C", 0.0, 0.0, 0.1853], ["C", 0.1667, 0.3333, 0.1853], ["C", 0.3333, 0.6667, 0.1853], ["C", 0.3333, 0.1667, 0.1853], ["C", 0.5, 0.5, 0.1853], ["C", 0.6667, 0.8333, 0.1853], ["C", 0.5, 1.0, 0.1853], ["C", 0.6667, 0.3333, 0.1853], ["C", 0.8333, 0.6667, 0.1853], ["C", 0.8333, 0.1667, 0.1853], ["Si", 1.0, 0.5, 0.2282], ["Si", 0.1667, 0.8333, 0.2282], ["Si", 0.0, 0.0, 0.2282], ["Si", 0.1667, 0.3333, 0.2282], ["Si", 0.3333, 0.6667, 0.2282], ["Si", 0.3333, 0.1667, 0.2282], ["Si", 0.5, 0.5, 0.2282], ["Si", 0.6667, 0.8333, 0.2282], ["Si", 0.5, 1.0, 0.2282], ["Si", 0.6667, 0.3333, 0.2282], ["Si", 0.8333, 0.6667, 0.2282], ["Si", 0.8333, 0.1667, 0.2282], ["C", 0.1667, 0.6667, 0.2425], ["C", 0.3333, 0.0, 0.2425], ["C", 0.1667, 0.1667, 0.2425], ["C", 0.3333, 0.5, 0.2425], ["C", 0.5, 0.8333, 0.2425], ["C", 0.5, 0.3333, 0.2425], ["C", 0.6667, 0.6667, 0.2425], ["C", 0.8333, 0.0, 0.2425], ["C", 0.6667, 0.1667, 0.2425], ["C", 0.8333, 0.5, 0.2425], ["C", 0.0, 0.8333, 0.2425], ["C", 0.0, 0.3333, 0.2425], ["H", 0.1667, 0.6667, 0.2668], ["H", 0.3333, 0.0, 0.2668], ["H", 0.1667, 0.1667, 0.2668], ["H", 0.3333, 0.5, 0.2668], ["H", 0.5, 0.8333, 0.2668], ["H", 0.5, 0.3333, 0.2668], ["H", 0.6667, 0.6667, 0.2668], ["H", 0.8333, 0.0, 0.2668], ["H", 0.6667, 0.1667, 0.2668], ["H", 0.8333, 0.5, 0.2668], ["H", 0.0, 0.8333, 0.2668], ["H", 0.0, 0.3333, 0.2668], ["O", 0.5064, 0.1545, 0.9145], ["O", 0.1575, 0.8266, 0.9624], ["O", 0.6684, 0.3222, 0.9622], ["O", 0.8034, 0.125, 0.9076], ["Lu", 0.6856, 0.1996, 0.688], ["Lu", 0.6999, 0.2762, 0.8157], ["O", 0.823, 0.6518, 0.9629], ["Lu", 0.4012, 0.846, 0.6944], ["Sc", 0.4166, 0.927, 0.805], ["O", 0.3683, 0.5076, 0.7841], ["O", 0.9297, 0.4106, 0.8287], ["Lu", 0.9877, 0.6653, 0.6857], ["O", 0.4547, 0.3741, 0.8936], ["O", 0.6296, 0.3469, 0.718], ["O", 0.4464, 0.1193, 0.8234], ["O", 0.8338, 0.1727, 0.6581], ["O", 0.8879, 0.7253, 0.8935], ["O", 0.0393, 0.0331, 0.7232], ["Sc", 0.1652, 0.7371, 0.7507], ["O", 0.6423, 0.3337, 0.6583], ["Sc", 0.1846, 0.0128, 0.6895], ["O", 0.4912, 0.5158, 0.9613], ["O", 0.9765, 0.7039, 0.7726], ["Sc", 0.1896, 0.4452, 0.8064], ["O", 0.2829, 0.6394, 0.7237], ["O", 0.8394, 0.1739, 0.9651], ["O", 0.9537, 0.5351, 0.7259], ["O", 0.1969, 0.79, 0.8997], ["O", 0.6263, 0.4075, 0.8412], ["Sc", 0.496, 0.717, 0.935], ["O", 0.3286, 0.1805, 0.7187], ["Lu", 0.3384, 0.9478, 0.9326], ["O", 0.6725, 0.3887, 0.7786], ["O", 0.8055, 0.9546, 0.7806], ["Lu", 0.0892, 0.8487, 0.8663], ["O", 0.9966, 0.505, 0.6591], ["O", 0.1628, 0.334, 0.6589], ["O", 0.1254, 0.5633, 0.78], ["O", 0.685, 0.1942, 0.8628], ["O", 0.6173, 0.6566, 0.8341], ["Lu", 0.6645, 0.696, 0.688], ["Sc", 0.6475, 0.8336, 0.8137], ["Sc", 0.7455, 0.6133, 0.8593], ["O", 0.4943, 0.5035, 0.6582], ["O", 0.1871, 0.8416, 0.7116], ["Sc", 0.7739, 0.5317, 0.7443], ["O", 0.4986, 0.8757, 0.9061], ["O", 0.3381, 0.5824, 0.9037], ["O", 0.6745, 0.8469, 0.6576], ["O", 0.5036, 0.8634, 0.8428], ["O", 0.165, 0.8459, 0.6576], ["O", 0.0835, 0.0302, 0.7886], ["Lu", 0.0197, 0.3925, 0.7426], ["O", 0.6647, 0.6451, 0.7662], ["O", 0.2428, 0.5369, 0.8479], ["Sc", 0.0236, 0.6258, 0.8122], ["O", 0.4626, 0.511, 0.7129], ["Sc", 0.965, 0.1077, 0.8082], ["Lu", 0.1484, 0.4898, 0.9329], ["O", 0.15, 0.3312, 0.7182], ["Sc", 0.2585, 0.1261, 0.8156], ["Lu", 0.9721, 0.6636, 0.9313], ["O", 0.8042, 0.0115, 0.841], ["Lu", 0.5462, 0.4793, 0.7988], ["Sc", 0.4662, 0.6483, 0.7494], ["Lu", 0.4815, 0.2116, 0.8692], ["Sc", 0.4789, 0.3392, 0.6884], ["O", 0.3274, 0.6697, 0.9626], ["O", 0.9949, 0.0077, 0.9618], ["Lu", 0.2754, 0.3857, 0.8745], ["O", 0.5103, 0.0014, 0.9645], ["O", 0.3021, 0.9296, 0.7708], ["Lu", 0.4862, 0.1751, 0.7529], ["O", 0.8219, 0.6676, 0.6576], ["O", 0.5099, 0.0115, 0.6594], ["O", 0.0085, 0.5157, 0.9642], ["O", 0.9693, 0.4829, 0.9054], ["O", 0.8376, 0.7117, 0.7167], ["O", 0.3336, 0.1706, 0.6592], ["O", 0.3313, 0.1507, 0.9615], ["Sc", 0.325, 0.7284, 0.87], ["O", 0.0887, 0.2983, 0.9016], ["Sc", 0.9743, 0.1463, 0.9365], ["Lu", 0.4927, 0.3372, 0.939], ["Sc", 0.191, 0.2045, 0.7495], ["Lu", 0.9133, 0.8556, 0.7571], ["Sc", 0.2917, 0.4995, 0.6892], ["O", 0.1685, 0.2587, 0.8312], ["Sc", 0.674, 0.154, 0.9385], ["O", 0.2093, 0.7831, 0.8351], ["O", 0.0199, 0.0116, 0.6598], ["O", 0.9197, 0.7084, 0.8348], ["Sc", 0.659, 0.0012, 0.8732], ["O", 0.2395, 0.0777, 0.8629], ["O", 0.5856, 0.8145, 0.718], ["Lu", 0.6731, 0.0001, 0.7487], ["O", 0.6168, 0.1044, 0.783], ["O", 0.6564, 0.8339, 0.9628], ["O", 0.1425, 0.3228, 0.9622], ["O", 0.3374, 0.6707, 0.6598], ["Lu", 0.921, 0.3231, 0.8748], ["O", 0.5309, 0.0457, 0.7202], ["O", 0.5068, 0.8167, 0.7801], ["Lu", 0.9865, 0.1606, 0.6884], ["O", 0.0483, 0.2692, 0.7778], ["O", 0.8419, 0.191, 0.7215], ["O", 0.3641, 0.2554, 0.7799]]}, "structure_after_r2scan": {"lattice_angstrom": [[9.228, 5.328, 0.0], [-9.228, 5.328, 0.0], [0.0, 0.0, 44.13]], "sites_fractional": [["Si", 0.9986, 0.4986, 0.6217], ["Si", 0.1662, 0.835, 0.6201], ["Si", 0.0034, 0.9996, 0.6217], ["Si", 0.1664, 0.3337, 0.6208], ["Si", 0.3342, 0.6678, 0.6217], ["Si", 0.3338, 0.1676, 0.6212], ["Si", 0.499, 0.5004, 0.6203], ["Si", 0.6675, 0.8355, 0.6213], ["Si", 0.5022, 0.0018, 0.6219], ["Si", 0.6642, 0.3344, 0.6209], ["Si", 0.832, 0.666, 0.6202], ["Si", 0.8355, 0.1671, 0.6205], ["C", 0.167, 0.6669, 0.6075], ["C", 0.3352, 0.0017, 0.6073], ["C", 0.1677, 0.1673, 0.6071], ["C", 0.3327, 0.501, 0.6071], ["C", 0.5, 0.8347, 0.6073], ["C", 0.4986, 0.3338, 0.6066], ["C", 0.6656, 0.6671, 0.6067], ["C", 0.8361, 0.0006, 0.6073], ["C", 0.6679, 0.1681, 0.6073], ["C", 0.8322, 0.4991, 0.6068], ["C", 0.9992, 0.8332, 0.6064], ["C", 0.0007, 0.3339, 0.6068], ["Si", 0.1668, 0.6665, 0.5644], ["Si", 0.3339, 0.0003, 0.5642], ["Si", 0.1667, 0.1666, 0.5641], ["Si", 0.3331, 0.5002, 0.5641], ["Si", 0.4997, 0.8335, 0.5643], ["Si", 0.4996, 0.3333, 0.5639], ["Si", 0.6664, 0.6666, 0.564], ["Si", 0.8341, 0.9999, 0.5643], ["Si", 0.6669, 0.1668, 0.5642], ["Si", 0.833, 0.4995, 0.5641], ["Si", 0.9996, 0.8334, 0.5639], ["Si", 0.0001, 0.3335, 0.564], ["C", 0.1667, 0.5, 0.5498], ["C", 0.3333, 0.8333, 0.5498], ["C", 0.1667, 1.0, 0.5498], ["C", 0.3333, 0.3333, 0.5498], ["C", 0.5, 0.6667, 0.5498], ["C", 0.5, 0.1667, 0.5498], ["C", 0.6667, 0.5, 0.5498], ["C", 0.8333, 0.8333, 0.5498], ["C", 0.6667, 1.0, 0.5498], ["C", 0.8333, 0.3333, 0.5498], ["C", 0.0, 0.6667, 0.5498], ["C", 0.0, 0.1667, 0.5498], ["Si", 0.1667, 0.5, 0.5069], ["Si", 0.3333, 0.8333, 0.5069], ["Si", 0.1667, 1.0, 0.5069], ["Si", 0.3333, 0.3333, 0.5069], ["Si", 0.5, 0.6667, 0.5069], ["Si", 0.5, 0.1667, 0.5069], ["Si", 0.6667, 0.5, 0.5069], ["Si", 0.8333, 0.8333, 0.5069], ["Si", 0.6667, 1.0, 0.5069], ["Si", 0.8333, 0.3333, 0.5069], ["Si", 0.0, 0.6667, 0.5069], ["Si", 0.0, 0.1667, 0.5069], ["C", 0.1667, 0.6667, 0.4926], ["C", 0.3333, 0.0, 0.4926], ["C", 0.1667, 0.1667, 0.4926], ["C", 0.3333, 0.5, 0.4926], ["C", 0.5, 0.8333, 0.4926], ["C", 0.5, 0.3333, 0.4926], ["C", 0.6667, 0.6667, 0.4926], ["C", 0.8333, 0.0, 0.4926], ["C", 0.6667, 0.1667, 0.4926], ["C", 0.8333, 0.5, 0.4926], ["C", 0.0, 0.8333, 0.4926], ["C", 0.0, 0.3333, 0.4926], ["Si", 0.1667, 0.6667, 0.4498], ["Si", 0.3333, 0.0, 0.4498], ["Si", 0.1667, 0.1667, 0.4498], ["Si", 0.3333, 0.5, 0.4498], ["Si", 0.5, 0.8333, 0.4498], ["Si", 0.5, 0.3333, 0.4498], ["Si", 0.6667, 0.6667, 0.4498], ["Si", 0.8333, 0.0, 0.4498], ["Si", 0.6667, 0.1667, 0.4498], ["Si", 0.8333, 0.5, 0.4498], ["Si", 0.0, 0.8333, 0.4498], ["Si", 0.0, 0.3333, 0.4498], ["C", 1.0, 0.5, 0.4357], ["C", 0.1667, 0.8333, 0.4357], ["C", 0.0, 0.0, 0.4357], ["C", 0.1667, 0.3333, 0.4357], ["C", 0.3333, 0.6667, 0.4357], ["C", 0.3333, 0.1667, 0.4357], ["C", 0.5, 0.5, 0.4357], ["C", 0.6667, 0.8333, 0.4357], ["C", 0.5, 1.0, 0.4357], ["C", 0.6667, 0.3333, 0.4357], ["C", 0.8333, 0.6667, 0.4357], ["C", 0.8333, 0.1667, 0.4357], ["Si", 1.0, 0.5, 0.3928], ["Si", 0.1667, 0.8333, 0.3928], ["Si", 0.0, 0.0, 0.3928], ["Si", 0.1667, 0.3333, 0.3928], ["Si", 0.3333, 0.6667, 0.3928], ["Si", 0.3333, 0.1667, 0.3928], ["Si", 0.5, 0.5, 0.3928], ["Si", 0.6667, 0.8333, 0.3928], ["Si", 0.5, 1.0, 0.3928], ["Si", 0.6667, 0.3333, 0.3928], ["Si", 0.8333, 0.6667, 0.3928], ["Si", 0.8333, 0.1667, 0.3928], ["C", 0.1667, 0.6667, 0.3785], ["C", 0.3333, 0.0, 0.3785], ["C", 0.1667, 0.1667, 0.3785], ["C", 0.3333, 0.5, 0.3785], ["C", 0.5, 0.8333, 0.3785], ["C", 0.5, 0.3333, 0.3785], ["C", 0.6667, 0.6667, 0.3785], ["C", 0.8333, 0.0, 0.3785], ["C", 0.6667, 0.1667, 0.3785], ["C", 0.8333, 0.5, 0.3785], ["C", 0.0, 0.8333, 0.3785], ["C", 0.0, 0.3333, 0.3785], ["H", 0.1667, 0.6667, 0.3542], ["H", 0.3333, 0.0, 0.3542], ["H", 0.1667, 0.1667, 0.3542], ["H", 0.3333, 0.5, 0.3542], ["H", 0.5, 0.8333, 0.3542], ["H", 0.5, 0.3333, 0.3542], ["H", 0.6667, 0.6667, 0.3542], ["H", 0.8333, 0.0, 0.3542], ["H", 0.6667, 0.1667, 0.3542], ["H", 0.8333, 0.5, 0.3542], ["H", 0.0, 0.8333, 0.3542], ["H", 0.0, 0.3333, 0.3542], ["Si", 0.0005, 0.5013, 0.0007], ["Si", 0.1625, 0.8305, 0.9995], ["Si", 0.9981, 0.9975, 0.9989], ["Si", 0.1631, 0.3302, 0.9998], ["Si", 0.3314, 0.6678, 0.0002], ["Si", 0.3302, 0.1609, 0.9986], ["Si", 0.499, 0.5046, 0.9986], ["Si", 0.6673, 0.8337, 0.9996], ["Si", 0.502, 0.9982, 0.0019], ["Si", 0.6698, 0.3326, 0.9999], ["Si", 0.8293, 0.6629, 0.999], ["Si", 0.8358, 0.167, 0.0026], ["C", 0.1666, 0.6676, 0.0145], ["C", 0.3322, 0.9972, 0.0137], ["C", 0.1664, 0.1649, 0.0133], ["C", 0.3307, 0.4992, 0.0132], ["C", 0.4994, 0.8312, 0.0147], ["C", 0.4994, 0.3336, 0.0118], ["C", 0.6654, 0.6662, 0.0139], ["C", 0.8335, 0.9988, 0.0145], ["C", 0.6673, 0.1664, 0.015], ["C", 0.8327, 0.4986, 0.0143], ["C", 0.9973, 0.8313, 0.0134], ["C", 0.001, 0.3346, 0.015], ["Si", 0.1668, 0.6671, 0.0571], ["Si", 0.3326, 0.9992, 0.0568], ["Si", 0.1666, 0.1662, 0.0565], ["Si", 0.3328, 0.4998, 0.0566], ["Si", 0.4997, 0.8325, 0.0572], ["Si", 0.4999, 0.3337, 0.0561], ["Si", 0.6664, 0.6665, 0.0567], ["Si", 0.8334, 0.9991, 0.0571], ["Si", 0.6669, 0.1669, 0.0575], ["Si", 0.8331, 0.4996, 0.0569], ["Si", 0.9993, 0.8329, 0.0565], ["Si", 0.0005, 0.3338, 0.0574], ["C", 0.1667, 0.5, 0.0712], ["C", 0.3333, 0.8333, 0.0712], ["C", 0.1667, 1.0, 0.0712], ["C", 0.3333, 0.3333, 0.0712], ["C", 0.5, 0.6667, 0.0712], ["C", 0.5, 0.1667, 0.0712], ["C", 0.6667, 0.5, 0.0712], ["C", 0.8333, 0.8333, 0.0712], ["C", 0.6667, 1.0, 0.0712], ["C", 0.8333, 0.3333, 0.0712], ["C", 0.0, 0.6667, 0.0712], ["C", 0.0, 0.1667, 0.0712], ["Si", 0.1667, 0.5, 0.1141], ["Si", 0.3333, 0.8333, 0.1141], ["Si", 0.1667, 1.0, 0.1141], ["Si", 0.3333, 0.3333, 0.1141], ["Si", 0.5, 0.6667, 0.1141], ["Si", 0.5, 0.1667, 0.1141], ["Si", 0.6667, 0.5, 0.1141], ["Si", 0.8333, 0.8333, 0.1141], ["Si", 0.6667, 1.0, 0.1141], ["Si", 0.8333, 0.3333, 0.1141], ["Si", 0.0, 0.6667, 0.1141], ["Si", 0.0, 0.1667, 0.1141], ["C", 0.1667, 0.6667, 0.1284], ["C", 0.3333, 0.0, 0.1284], ["C", 0.1667, 0.1667, 0.1284], ["C", 0.3333, 0.5, 0.1284], ["C", 0.5, 0.8333, 0.1284], ["C", 0.5, 0.3333, 0.1284], ["C", 0.6667, 0.6667, 0.1284], ["C", 0.8333, 0.0, 0.1284], ["C", 0.6667, 0.1667, 0.1284], ["C", 0.8333, 0.5, 0.1284], ["C", 0.0, 0.8333, 0.1284], ["C", 0.0, 0.3333, 0.1284], ["Si", 0.1667, 0.6667, 0.1712], ["Si", 0.3333, 0.0, 0.1712], ["Si", 0.1667, 0.1667, 0.1712], ["Si", 0.3333, 0.5, 0.1712], ["Si", 0.5, 0.8333, 0.1712], ["Si", 0.5, 0.3333, 0.1712], ["Si", 0.6667, 0.6667, 0.1712], ["Si", 0.8333, 0.0, 0.1712], ["Si", 0.6667, 0.1667, 0.1712], ["Si", 0.8333, 0.5, 0.1712], ["Si", 0.0, 0.8333, 0.1712], ["Si", 0.0, 0.3333, 0.1712], ["C", 1.0, 0.5, 0.1853], ["C", 0.1667, 0.8333, 0.1853], ["C", 0.0, 0.0, 0.1853], ["C", 0.1667, 0.3333, 0.1853], ["C", 0.3333, 0.6667, 0.1853], ["C", 0.3333, 0.1667, 0.1853], ["C", 0.5, 0.5, 0.1853], ["C", 0.6667, 0.8333, 0.1853], ["C", 0.5, 1.0, 0.1853], ["C", 0.6667, 0.3333, 0.1853], ["C", 0.8333, 0.6667, 0.1853], ["C", 0.8333, 0.1667, 0.1853], ["Si", 1.0, 0.5, 0.2282], ["Si", 0.1667, 0.8333, 0.2282], ["Si", 0.0, 0.0, 0.2282], ["Si", 0.1667, 0.3333, 0.2282], ["Si", 0.3333, 0.6667, 0.2282], ["Si", 0.3333, 0.1667, 0.2282], ["Si", 0.5, 0.5, 0.2282], ["Si", 0.6667, 0.8333, 0.2282], ["Si", 0.5, 1.0, 0.2282], ["Si", 0.6667, 0.3333, 0.2282], ["Si", 0.8333, 0.6667, 0.2282], ["Si", 0.8333, 0.1667, 0.2282], ["C", 0.1667, 0.6667, 0.2425], ["C", 0.3333, 0.0, 0.2425], ["C", 0.1667, 0.1667, 0.2425], ["C", 0.3333, 0.5, 0.2425], ["C", 0.5, 0.8333, 0.2425], ["C", 0.5, 0.3333, 0.2425], ["C", 0.6667, 0.6667, 0.2425], ["C", 0.8333, 0.0, 0.2425], ["C", 0.6667, 0.1667, 0.2425], ["C", 0.8333, 0.5, 0.2425], ["C", 0.0, 0.8333, 0.2425], ["C", 0.0, 0.3333, 0.2425], ["H", 0.1667, 0.6667, 0.2668], ["H", 0.3333, 0.0, 0.2668], ["H", 0.1667, 0.1667, 0.2668], ["H", 0.3333, 0.5, 0.2668], ["H", 0.5, 0.8333, 0.2668], ["H", 0.5, 0.3333, 0.2668], ["H", 0.6667, 0.6667, 0.2668], ["H", 0.8333, 0.0, 0.2668], ["H", 0.6667, 0.1667, 0.2668], ["H", 0.8333, 0.5, 0.2668], ["H", 0.0, 0.8333, 0.2668], ["H", 0.0, 0.3333, 0.2668], ["O", 0.5097, 0.1457, 0.9144], ["O", 0.159, 0.8256, 0.9619], ["O", 0.6708, 0.3198, 0.962], ["O", 0.8093, 0.1185, 0.9081], ["Lu", 0.6953, 0.1949, 0.6875], ["Lu", 0.7106, 0.2657, 0.8158], ["O", 0.8227, 0.6489, 0.9626], ["Lu", 0.42, 0.8399, 0.6944], ["Sc", 0.4302, 0.917, 0.8049], ["O", 0.3852, 0.4991, 0.7836], ["O", 0.9429, 0.3963, 0.8279], ["Lu", 0.998, 0.6607, 0.6851], ["O", 0.4651, 0.3689, 0.8928], ["O", 0.6435, 0.3404, 0.7178], ["O", 0.4594, 0.1084, 0.8233], ["O", 0.8411, 0.1678, 0.6579], ["O", 0.8962, 0.7218, 0.8934], ["O", 0.0509, 0.024, 0.7226], ["Sc", 0.1799, 0.7308, 0.75], ["O", 0.6465, 0.3284, 0.6582], ["Sc", 0.1943, 0.0061, 0.6889], ["O", 0.4929, 0.5122, 0.9609], ["O", 0.9917, 0.6963, 0.7725], ["Sc", 0.2072, 0.4371, 0.806], ["O", 0.3009, 0.6315, 0.7235], ["O", 0.8422, 0.172, 0.9653], ["O", 0.9723, 0.531, 0.7258], ["O", 0.2044, 0.775, 0.9001], ["O", 0.6355, 0.3974, 0.8408], ["Sc", 0.5017, 0.7073, 0.9359], ["O", 0.3426, 0.171, 0.7186], ["Lu", 0.3445, 0.9375, 0.9328], ["O", 0.6864, 0.3801, 0.7783], ["O", 0.8212, 0.9494, 0.7808], ["Lu", 0.0997, 0.8341, 0.8663], ["O", 0.9939, 0.4976, 0.6584], ["O", 0.1662, 0.3335, 0.6584], ["O", 0.1442, 0.5572, 0.7797], ["O", 0.6924, 0.1847, 0.863], ["O", 0.6352, 0.6514, 0.8337], ["Lu", 0.6765, 0.6905, 0.6873], ["Sc", 0.6624, 0.8288, 0.814], ["Sc", 0.7556, 0.6016, 0.8597], ["O", 0.4944, 0.498, 0.6582], ["O", 0.2062, 0.8357, 0.7107], ["Sc", 0.7891, 0.5231, 0.7438], ["O", 0.5059, 0.8656, 0.9056], ["O", 0.3462, 0.5734, 0.9038], ["O", 0.6677, 0.8368, 0.6579], ["O", 0.5173, 0.855, 0.8428], ["O", 0.1612, 0.8416, 0.6571], ["O", 0.0951, 0.0195, 0.7882], ["Lu", 0.0426, 0.3895, 0.7419], ["O", 0.6837, 0.64, 0.7664], ["O", 0.2601, 0.531, 0.8472], ["Sc", 0.0381, 0.614, 0.8118], ["O", 0.4816, 0.5067, 0.7128], ["Sc", 0.9808, 0.1021, 0.8082], ["Lu", 0.1536, 0.4881, 0.9326], ["O", 0.1709, 0.3248, 0.7174], ["Sc", 0.271, 0.1133, 0.8148], ["Lu", 0.9747, 0.659, 0.9325], ["O", 0.8181, 0.0074, 0.8411], ["Lu", 0.5629, 0.4734, 0.7987], ["Sc", 0.4832, 0.6422, 0.7492], ["Lu", 0.4894, 0.2024, 0.8691], ["Sc", 0.4891, 0.3327, 0.6883], ["O", 0.3308, 0.6705, 0.962], ["O", 0.9959, 0.0044, 0.9619], ["Lu", 0.2838, 0.378, 0.8746], ["O", 0.5153, 0.9998, 0.9646], ["O", 0.3149, 0.9224, 0.771], ["Lu", 0.502, 0.169, 0.7529], ["O", 0.8291, 0.6643, 0.6573], ["O", 0.5118, 0.0084, 0.6594], ["O", 0.0112, 0.5125, 0.9639], ["O", 0.9704, 0.4763, 0.9049], ["O", 0.8507, 0.7027, 0.7164], ["O", 0.3354, 0.1694, 0.659], ["O", 0.3327, 0.149, 0.9612], ["Sc", 0.3387, 0.7209, 0.8703], ["O", 0.0952, 0.2932, 0.9013], ["Sc", 0.9786, 0.1442, 0.9374], ["Lu", 0.4957, 0.3318, 0.9391], ["Sc", 0.2036, 0.1933, 0.749], ["Lu", 0.924, 0.8451, 0.7571], ["Sc", 0.3094, 0.4948, 0.688], ["O", 0.1865, 0.2506, 0.8306], ["Sc", 0.6793, 0.1514, 0.9388], ["O", 0.2221, 0.7724, 0.835], ["O", 0.0217, 0.0069, 0.6594], ["O", 0.9296, 0.6882, 0.8352], ["Sc", 0.6707, 0.9924, 0.8737], ["O", 0.249, 0.0621, 0.8624], ["O", 0.6056, 0.8104, 0.7186], ["Lu", 0.6922, 0.997, 0.7485], ["O", 0.6304, 0.0953, 0.783], ["O", 0.6596, 0.8321, 0.9629], ["O", 0.1451, 0.3227, 0.9622], ["O", 0.3386, 0.6651, 0.6595], ["Lu", 0.9272, 0.3146, 0.875], ["O", 0.5469, 0.0389, 0.7204], ["O", 0.5224, 0.8096, 0.7801], ["Lu", 0.9993, 0.1595, 0.6874], ["O", 0.0644, 0.2616, 0.7771], ["O", 0.8579, 0.1896, 0.7213], ["O", 0.3765, 0.2456, 0.7797]]}, "definitions": "The barrier for holes is the channel's valence edge less the insulator's, and that for electrons is the insulator's conduction edge less the channel's. By our own rule, the glass's valence edge passes over one filled level for every 20 anions, which in oxides usually puts it 0.2 to 0.7 eV under the highest, and with nitrogen can put it further. Its conduction edge passes over up to as many empty levels that are spread over fewer than ten atoms.", "run_times": ["r²SCAN and HSE06 on the channel's crystal (8 atoms): 8 s on 16 vCPUs (Intel Xeon).", "melt, quench and vibrations of the glass with PET-MAD, 6 runs (105 atoms): 1,645 to 2,265 s each on 4 vCPUs (AMD EPYC).", "r²SCAN relaxation of the glass in the DFT code, 6 runs (105 atoms): 235 to 772 s each on 16 vCPUs (AMD EPYC, Intel Xeon).", "levels of the glass in the DFT code, once with HSE06 and twice with dielectric-dependent PBE0, 6 runs (105 atoms): 438 to 767 s each on 16 vCPUs (AMD EPYC, Intel Xeon).", "melt and quench of the insulator on the channel with PET-MAD, 10 runs (275 atoms): 1,118 to 1,828 s each on 16 vCPUs (AMD EPYC).", "r²SCAN relaxation of the stack in the DFT code, 10 runs (371 atoms): 284 to 699 s each on 16 vCPUs (AMD EPYC, Intel Xeon)."]}